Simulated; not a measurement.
{"formula": "TbCoC", "space_group": "P4_2/mmc", "property": "altermagnetism and spin splitting", "method": {"name": "r²SCAN", "program": "our DFT code", "known_error": "Its classing of a given order agreed with a second analysis for all 137 antiferromagnets in our tests, so it is as sure as the calculated order and structure."}, "notes": ["In the calculated order, spins are opposed in half of the Co–Co pairs at 3.49 Å and in half at 3.63 Å. The real crystal's pattern can be another.", "The class leaves out the moments of the 4f electrons that are held in the core, and so holds only while those have no order of their own.", "The remaining notes are on the crystal's structure and ground state.", "Tb is calculated as trivalent, with its 4f electrons held in the core, so their moment and levels are left out. Its PAW file is pslibrary's, regenerated with an added f projector that was set by agreement with VASP.", "r²SCAN can give a metal moments that are too large, or that the real one lacks, and can choose the wrong order."], "values": {"is_altermagnet_without_4f_moments": false, "largest_spin_moment_within_a_sphere_without_4f_moments_μB": 1.34, "best_other_order_less_best_altermagnet_meV_per_magnetic_atom": -140}, "structure": {"cell": {"a": 3.634, "c": 6.982}, "sites": [["Tb", "2e", 0, 0, 0.25], ["Co", "2b", 0.5, 0.5, 0], ["C", "2c", 0, 0.5, 0]], "relaxed_in": "r²SCAN", "starting_structure": "a calculated one from the Materials Project"}, "ground_state": {"method": "r²SCAN", "program": "our DFT code", "energy_above_hull_meV_per_atom": 0, "magnetic_order_without_4f_moments": "antiferromagnetic"}, "notes_on_the_results": {"notes": ["It isn't an altermagnet, since a translation takes one spin's atoms to the other's, which makes the two spins' bands the same at every k-point. Of the orders that were searched, the best altermagnet lies 140 meV per Co higher. That compares the best order of each sort on the structure and k-points of the search's rougher runs, and so leaves out what each gains by relaxing."]}}